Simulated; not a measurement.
{"formula": "Ni4Cu4Zn", "space_group": "I4/mmm", "property": "Bader charges", "method": {"name": "r²SCAN, with Bader's analysis of the density", "program": "our DFT code", "known_error": "In our tests on over 100 crystals, our DFT code's and VASP's mean charges of an element differed by 0.01 e in the median, and by about 0.3 e at most, in perchlorates, where our DFT code's match a calculation with all the electrons."}, "notes": ["A Bader charge is not an oxidation state: in a salt it's usually smaller, and in an alloy it also counts how the atoms share the space.", "Our own script averages the atoms' charges, and gives any maximum of the density on a bond between two like atoms of a non-metal or metalloid to those atoms.", "Electrons between the atoms, as in an electride, count as an atom's unless the density has a maximum there."], "caution": "The crystal's structure or ground state is in some doubt; see the notes after the results.", "values": {"mean_charges_e": {"Ni": -0.06, "Cu": -0.01, "Zn": 0.28}, "mean_basin_volumes_Å3": {"Ni": 11.1, "Cu": 11.1, "Zn": 11.0}}, "structure": {"cell": {"a": 7.463, "c": 3.582}, "sites": [["Ni", "8i", 0.3385, 0, 0], ["Cu", "8h", 0.3312, 0.3312, 0], ["Zn", "2a", 0, 0, 0]], "relaxed_in": "r²SCAN", "starting_structure": "a calculated one from the Alexandria database"}, "ground_state": {"method": "r²SCAN", "program": "our DFT code", "energy_above_hull_meV_per_atom": 39, "magnetic_order": "antiferromagnetic"}, "notes_on_the_results": {"notes": ["The remaining notes are on the crystal's structure and ground state.", "DFT often gives a metal weak moments that the real one lacks, so this one's may not be real."]}, "run_times": {"this_property": ["Our DFT code, r²SCAN single point with Bader charges (18 atoms, 648 k-points, spin-polarised): 1.7 min on 16 vCPUs (AMD EPYC)."]}}